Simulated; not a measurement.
{"formula": "MnBr2Cl", "space_group": "Pnna", "property": "magnetic ground state among collinear orders", "method": {"name": "r²SCAN+U+rVV10 (U = 1.7 eV on Mn)", "program": "dft", "known_error": "On oxides and halides with a U in our tests, it told rightly whether a magnet has a net moment or is an antiferromagnet in 158 of 184, missed measured ordered moments by 0.3 μB on average, and gave an order to 10 of 11 that really have none. Its competing phases and elements may have used any of our builds. Put on one zero, their energies agreed within 0.13 meV per atom in nine of ten, but about one magnetic run in fifty ended in another state."}, "notes": ["The moments are spins alone, and a site's is that within a sphere whose radius is about 0.4 of its atom's shortest bond.", "The polarisation is averaged over about 0.1 eV."], "caution": "Some of these results are doubtful; see the notes after them.", "values": {"magnetic_order": "ferromagnetic", "kind_of_order_is_decided_in_this_method": true, "net_moment_μB_per_formula_unit": 4.0, "magnetisation_T": 0.46, "site_moments_μB": {"Mn": 4.02, "Br": -0.11}, "spin_polarisation_at_fermi_level_percent": 100, "whole_band_gap_of_the_insulating_spin_eV": 3.48, "list_of_orders": [{"order": "parallel spins", "energy_meV_per_magnetic_atom": 0}, {"order": "spins opposed in half of the Mn–Mn pairs at 3.79 Å and none at 4.45 Å", "energy_meV_per_magnetic_atom": 11.9}, {"order": "spins opposed in all of the Mn–Mn pairs at 3.79 Å and none at 4.45 Å", "energy_meV_per_magnetic_atom": 13.5}, {"order": "spins opposed in all of the Mn–Mn pairs at 3.79 Å and half at 4.45 Å", "energy_meV_per_magnetic_atom": 18.7}]}, "structure": {"cell": {"a": 6.312, "b": 5.973, "c": 10.803}, "sites": [["Mn", "4c", 0.25, 0, 0.0971], ["Br", "8e", 0.0693, 0.2369, 0.9181], ["Cl", "4d", 0.0943, 0.25, 0.25]], "relaxed_in": "r²SCAN+U+rVV10 (U = 1.7 eV on Mn)", "starting_structure": "a calculated one from the Alexandria database"}, "ground_state": {"method": "r²SCAN+U+rVV10", "program": "dft", "energy_above_hull_meV_per_atom": 111}, "notes_on_the_results": {"notes": ["By their coarse meshes of k-points, the list's energies can be several meV off.", "This is the lowest state found from 11 collinear starts. The list's distances and energies, per Mn, are from rougher runs with fewer k-points, on the structure relaxed from parallel spins. With the two compared states relaxed and with the full k-points, the best other state (spins opposed in all of the pairs at 3.79 Å and none at 4.45 Å) lies 9.6 meV per Mn higher. The list leaves out further states, from +19.9 up.", "The electrons with a U may settle in several states, and this is the lowest that a search found in this cell.", "It is a half-metal, with its gap in the minority spin.", "The crystal comes out as a metal with its U, which suits insulators: a U favours moments, and an order of charges or orbitals that would open a gap can be missed."]}}